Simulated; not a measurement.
{"formula": "ZnW2O6", "space_group": "Cc", "property": "infrared spectrum", "method": {"name": "r²SCAN+U (U = 3 eV on W), from the harmonic vibrations at Γ and the Born charges, with those charges from Berry phases, and with the electronic permittivity in PBEsol+U (U = 6.2 eV on W)", "program": "dft", "known_error": "In our tests of r²SCAN on 200 measured infrared and Raman lines of 41 crystals, half of the frequencies were within 1.6% and nine in ten within 7%, soft ones worst, but no intensity was compared with a measurement; none of those tests was on a magnet."}, "notes": ["By symmetry, the optical modes are 52A′ + 53A″, seen in both Raman and infrared spectra.", "Only a few kinds of bond are examined in naming a mode's motion, so it may also stretch others.", "The lines are at their harmonic, transverse frequencies. Stability away from Γ wasn't calculated. Intensities are areas, averaged over directions and for a mole of the formula as it's written. A relative one has the largest as 100. Brackets give the direction of the field that is absorbed. Only the main shares of the kinetic energy are given.", "The values leave out spin–orbit coupling.", "The remaining notes are on the crystal's structure and ground state.", "The gap in r²SCAN+U may be too narrow, but a U on Mo or W can also open a gap in a crystal that is really a metal.", "The magnetic orders were compared without spin–orbit coupling, which is strong on W, and can change which is lowest.", "r²SCAN+U can choose the wrong magnetic order, or give one to a crystal that really has none.", "A U can give moments to a compound with one d electron that really has none, as it does the metal SrVO₃, and VO₂, whose ions really pair.", "With a U, an order of the d orbitals can distort a crystal far more than it really does."], "caution": "Some of these results are doubtful; see the notes after them.", "structure": {"cell": {"a": 10.15, "b": 11.252, "c": 8.978, "beta": 123.74}, "sites": [["Zn", "4a", 0, 0.1228, 0], ["Zn", "4a", 0.0006, 0.3758, 0.501], ["W", "4a", 0.1022, 0.1296, 0.7409], ["W", "4a", 0.11, 0.3798, 0.2476], ["W", "4a", 0.3559, 0.1254, 0.2555], ["W", "4a", 0.3664, 0.3739, 0.7591], ["O", "4a", 0.0054, 0.4878, 0.3122], ["O", "4a", 0.0061, 0.2376, 0.8207], ["O", "4a", 0.1792, 0.2632, 0.6792], ["O", "4a", 0.1815, 0.2425, 0.1854], ["O", "4a", 0.1845, 0.4886, 0.6801], ["O", "4a", 0.1858, 0.005, 0.1901], ["O", "4a", 0.3085, 0.3733, 0.4961], ["O", "4a", 0.3125, 0.124, 0.0122], ["O", "4a", 0.42, 0.3743, 0.0023], ["O", "4a", 0.4261, 0.1222, 0.4923], ["O", "4a", 0.4917, 0.2391, 0.8108], ["O", "4a", 0.4958, 0.491, 0.3177]], "relaxed_in": "r²SCAN+U (U = 3 eV on W)", "starting_structure": "a calculated one from the Alexandria database"}, "values": {"infrared_active_lines": 105, "strongest_line_cm-1": 592, "its_intensity_km_per_mol": 1908, "total_intensity_km_per_mol": 14780, "highest_polar_longitudinal_frequency_cm-1": 883, "lines": [{"frequency_cm-1": 49, "symmetry": "A″ (∥ b)", "relative_intensity": 1, "raman_active": true, "kinetic_energy": "O 83%"}, {"frequency_cm-1": 55, "symmetry": "A′ (⊥ b)", "relative_intensity": 0, "raman_active": true, "kinetic_energy": "W 86%"}, {"frequency_cm-1": 69, "symmetry": "A′ (⊥ b)", "relative_intensity": 0, "raman_active": true, "kinetic_energy": "Zn 58%, O 31%"}, {"frequency_cm-1": 83, "symmetry": "A″ (∥ b)", "relative_intensity": 0, "raman_active": true, "kinetic_energy": "W 90%"}, {"frequency_cm-1": 86, "symmetry": "A″ (∥ b)", "relative_intensity": 0, "raman_active": true, "kinetic_energy": "W 87%"}, {"frequency_cm-1": 91, "symmetry": "A″ (∥ b)", "relative_intensity": 0, "raman_active": true, "kinetic_energy": "W 91%"}, {"frequency_cm-1": 91, "symmetry": "A′ (⊥ b)", "relative_intensity": 0, "raman_active": true, "kinetic_energy": "W 68%, Zn 22%"}, {"frequency_cm-1": 97, "symmetry": "A′ (⊥ b)", "relative_intensity": 1, "raman_active": true, "kinetic_energy": "W 90%"}, {"frequency_cm-1": 102, "symmetry": "A′ (⊥ b)", "relative_intensity": 0, "raman_active": true, "kinetic_energy": "W 58%, Zn 32%"}, {"frequency_cm-1": 102, "symmetry": "A″ (∥ b)", "relative_intensity": 0, "raman_active": true, "kinetic_energy": "W 86%"}, {"frequency_cm-1": 106, "symmetry": "A′ (⊥ b)", "relative_intensity": 0, "raman_active": true, "kinetic_energy": "W 50%, Zn 41%"}, {"frequency_cm-1": 107, "symmetry": "A″ (∥ b)", "relative_intensity": 0, "raman_active": true, "kinetic_energy": "W 68%, Zn 21%"}, {"frequency_cm-1": 115, "symmetry": "A″ (∥ b)", "relative_intensity": 0, "raman_active": true, "kinetic_energy": "Zn 56%, W 28%, O 17%"}, {"frequency_cm-1": 127, "symmetry": "A″ (∥ b)", "relative_intensity": 0, "raman_active": true, "kinetic_energy": "Zn 64%, W 27%"}, {"frequency_cm-1": 128, "symmetry": "A′ (⊥ b)", "relative_intensity": 0, "raman_active": true, "kinetic_energy": "Zn 67%, W 23%"}, {"frequency_cm-1": 136, "symmetry": "A″ (∥ b)", "relative_intensity": 8, "raman_active": true, "kinetic_energy": "Zn 76%"}, {"frequency_cm-1": 140, "symmetry": "A′ (⊥ b)", "relative_intensity": 0, "raman_active": true, "kinetic_energy": "O 62%, Zn 26%"}, {"frequency_cm-1": 141, "symmetry": "A″ (∥ b)", "relative_intensity": 2, "raman_active": true, "kinetic_energy": "Zn 59%, W 30%"}, {"frequency_cm-1": 146, "symmetry": "A′ (⊥ b)", "relative_intensity": 2, "raman_active": true, "kinetic_energy": "Zn 60%, W 37%"}, {"frequency_cm-1": 166, "symmetry": "A″ (∥ b)", "relative_intensity": 5, "raman_active": true, "kinetic_energy": "W 39%, Zn 37%, O 24%"}, {"frequency_cm-1": 172, "symmetry": "A′ (⊥ b)", "relative_intensity": 10, "raman_active": true, "kinetic_energy": "W 61%, O 23%, Zn 16%"}, {"frequency_cm-1": 173, "symmetry": "A″ (∥ b)", "relative_intensity": 1, "raman_active": true, "kinetic_energy": "Zn 79%"}, {"frequency_cm-1": 183, "symmetry": "A′ (⊥ b)", "relative_intensity": 8, "raman_active": true, "kinetic_energy": "Zn 47%, W 40%"}, {"frequency_cm-1": 191, "symmetry": "A′ (⊥ b)", "relative_intensity": 26, "raman_active": true, "kinetic_energy": "W 39%, O 35%, Zn 26%"}, {"frequency_cm-1": 197, "symmetry": "A″ (∥ b)", "relative_intensity": 0, "raman_active": true, "kinetic_energy": "W 61%, O 28%"}, {"frequency_cm-1": 197, "symmetry": "A′ (⊥ b)", "relative_intensity": 7, "raman_active": true, "kinetic_energy": "W 49%, O 33%, Zn 17%"}, {"frequency_cm-1": 203, "symmetry": "A″ (∥ b)", "relative_intensity": 0, "raman_active": true, "kinetic_energy": "W 67%, O 26%"}, {"frequency_cm-1": 208, "symmetry": "A″ (∥ b)", "relative_intensity": 9, "raman_active": true, "kinetic_energy": "O 52%, W 32%, Zn 16%"}, {"frequency_cm-1": 214, "symmetry": "A″ (∥ b)", "relative_intensity": 5, "raman_active": true, "kinetic_energy": "O 36%, Zn 34%, W 30%"}, {"frequency_cm-1": 214, "symmetry": "A′ (⊥ b)", "relative_intensity": 3, "raman_active": true, "kinetic_energy": "O 42%, W 31%, Zn 27%"}, {"frequency_cm-1": 221, "symmetry": "A′ (⊥ b)", "relative_intensity": 6, "raman_active": true, "kinetic_energy": "W 51%, Zn 28%, O 22%"}, {"frequency_cm-1": 226, "symmetry": "A″ (∥ b)", "relative_intensity": 17, "raman_active": true, "kinetic_energy": "O 66%, W 20%"}, {"frequency_cm-1": 227, "symmetry": "A′ (⊥ b)", "relative_intensity": 0, "raman_active": true, "kinetic_energy": "W 49%, O 43%"}, {"frequency_cm-1": 233, "symmetry": "A′ (⊥ b)", "relative_intensity": 13, "raman_active": true, "kinetic_energy": "W 43%, Zn 33%, O 24%"}, {"frequency_cm-1": 243, "symmetry": "A″ (∥ b)", "relative_intensity": 4, "raman_active": true, "kinetic_energy": "W 52%, O 43%"}, {"frequency_cm-1": 244, "symmetry": "A″ (∥ b)", "relative_intensity": 21, "raman_active": true, "kinetic_energy": "O 76%, W 23%"}, {"frequency_cm-1": 244, "symmetry": "A′ (⊥ b)", "relative_intensity": 0, "raman_active": true, "kinetic_energy": "O 74%, W 18%"}, {"frequency_cm-1": 250, "symmetry": "A′ (⊥ b)", "relative_intensity": 3, "raman_active": true, "kinetic_energy": "O 86%"}, {"frequency_cm-1": 253, "symmetry": "A″ (∥ b)", "relative_intensity": 1, "raman_active": true, "kinetic_energy": "W 49%, O 30%, Zn 21%"}, {"frequency_cm-1": 259, "symmetry": "A″ (∥ b)", "relative_intensity": 2, "raman_active": true, "kinetic_energy": "O 65%, W 31%"}, {"frequency_cm-1": 262, "symmetry": "A′ (⊥ b)", "relative_intensity": 0, "raman_active": true, "kinetic_energy": "O 85%"}, {"frequency_cm-1": 267, "symmetry": "A″ (∥ b)", "relative_intensity": 8, "raman_active": true, "kinetic_energy": "O 78%, W 17%"}, {"frequency_cm-1": 268, "symmetry": "A″ (∥ b)", "relative_intensity": 6, "raman_active": true, "kinetic_energy": "O 93%"}, {"frequency_cm-1": 271, "symmetry": "A′ (⊥ b)", "relative_intensity": 12, "raman_active": true, "kinetic_energy": "O 81%"}, {"frequency_cm-1": 278, "symmetry": "A′ (⊥ b)", "relative_intensity": 21, "raman_active": true, "kinetic_energy": "O 76%, W 21%"}, {"frequency_cm-1": 283, "symmetry": "A″ (∥ b)", "relative_intensity": 0, "raman_active": true, "kinetic_energy": "O 83%"}, {"frequency_cm-1": 287, "symmetry": "A′ (⊥ b)", "relative_intensity": 6, "raman_active": true, "kinetic_energy": "O 89%"}, {"frequency_cm-1": 288, "symmetry": "A″ (∥ b)", "relative_intensity": 2, "raman_active": true, "kinetic_energy": "O 88%"}, {"frequency_cm-1": 290, "symmetry": "A′ (⊥ b)", "relative_intensity": 31, "raman_active": true, "kinetic_energy": "O 82%, W 16%"}, {"frequency_cm-1": 294, "symmetry": "A′ (⊥ b)", "relative_intensity": 18, "raman_active": true, "kinetic_energy": "O 90%"}, {"frequency_cm-1": 303, "symmetry": "A″ (∥ b)", "relative_intensity": 0, "raman_active": true, "kinetic_energy": "O 91%"}, {"frequency_cm-1": 309, "symmetry": "A′ (⊥ b)", "relative_intensity": 6, "raman_active": true, "kinetic_energy": "O 92%"}, {"frequency_cm-1": 312, "symmetry": "A″ (∥ b)", "relative_intensity": 6, "raman_active": true, "kinetic_energy": "O 77%, W 21%"}, {"frequency_cm-1": 315, "symmetry": "A′ (⊥ b)", "relative_intensity": 12, "raman_active": true, "kinetic_energy": "O 75%, W 21%"}, {"frequency_cm-1": 321, "symmetry": "A″ (∥ b)", "relative_intensity": 16, "raman_active": true, "kinetic_energy": "O 93%"}, {"frequency_cm-1": 335, "symmetry": "A″ (∥ b)", "relative_intensity": 6, "raman_active": true, "kinetic_energy": "O 81%, W 16%"}, {"frequency_cm-1": 341, "symmetry": "A″ (∥ b)", "relative_intensity": 0, "raman_active": true, "kinetic_energy": "O 93%"}, {"frequency_cm-1": 342, "symmetry": "A′ (⊥ b)", "relative_intensity": 9, "raman_active": true, "kinetic_energy": "O 84%"}, {"frequency_cm-1": 349, "symmetry": "A′ (⊥ b)", "relative_intensity": 21, "raman_active": true, "kinetic_energy": "O 75%, W 23%"}, {"frequency_cm-1": 364, "symmetry": "A″ (∥ b)", "relative_intensity": 0, "raman_active": true, "kinetic_energy": "O 82%, W 15%"}, {"frequency_cm-1": 365, "symmetry": "A′ (⊥ b)", "relative_intensity": 2, "raman_active": true, "kinetic_energy": "O 82%"}, {"frequency_cm-1": 371, "symmetry": "A′ (⊥ b)", "relative_intensity": 9, "raman_active": true, "kinetic_energy": "O 85%"}, {"frequency_cm-1": 377, "symmetry": "A″ (∥ b)", "relative_intensity": 0, "raman_active": true, "kinetic_energy": "O 91%"}, {"frequency_cm-1": 385, "symmetry": "A′ (⊥ b)", "relative_intensity": 3, "raman_active": true, "kinetic_energy": "O 89%"}, {"frequency_cm-1": 389, "symmetry": "A′ (⊥ b)", "relative_intensity": 3, "raman_active": true, "kinetic_energy": "O 90%"}, {"frequency_cm-1": 394, "symmetry": "A″ (∥ b)", "relative_intensity": 0, "raman_active": true, "kinetic_energy": "O 90%"}, {"frequency_cm-1": 405, "symmetry": "A″ (∥ b)", "relative_intensity": 0, "raman_active": true, "kinetic_energy": "O 90%"}, {"frequency_cm-1": 409, "symmetry": "A′ (⊥ b)", "relative_intensity": 5, "raman_active": true, "kinetic_energy": "O 90%"}, {"frequency_cm-1": 412, "symmetry": "A″ (∥ b)", "relative_intensity": 0, "raman_active": true, "kinetic_energy": "O 92%"}, {"frequency_cm-1": 419, "symmetry": "A″ (∥ b)", "relative_intensity": 0, "raman_active": true, "kinetic_energy": "O 91%"}, {"frequency_cm-1": 420, "symmetry": "A′ (⊥ b)", "relative_intensity": 7, "raman_active": true, "kinetic_energy": "O 98%"}, {"frequency_cm-1": 425, "symmetry": "A′ (⊥ b)", "relative_intensity": 1, "raman_active": true, "kinetic_energy": "O 93%"}, {"frequency_cm-1": 432, "symmetry": "A′ (⊥ b)", "relative_intensity": 2, "raman_active": true, "kinetic_energy": "O 95%", "motion": "stretches Zn–O"}, {"frequency_cm-1": 434, "symmetry": "A″ (∥ b)", "relative_intensity": 1, "raman_active": true, "kinetic_energy": "O 94%", "motion": "stretches Zn–O"}, {"frequency_cm-1": 444, "symmetry": "A″ (∥ b)", "relative_intensity": 17, "raman_active": true, "kinetic_energy": "O 99%"}, {"frequency_cm-1": 454, "symmetry": "A′ (⊥ b)", "relative_intensity": 3, "raman_active": true, "kinetic_energy": "O 96%", "motion": "stretches Zn–O"}, {"frequency_cm-1": 468, "symmetry": "A″ (∥ b)", "relative_intensity": 0, "raman_active": true, "kinetic_energy": "O 93%"}, {"frequency_cm-1": 478, "symmetry": "A′ (⊥ b)", "relative_intensity": 5, "raman_active": true, "kinetic_energy": "O 97%"}, {"frequency_cm-1": 483, "symmetry": "A″ (∥ b)", "relative_intensity": 0, "raman_active": true, "kinetic_energy": "O 94%", "motion": "stretches W–O"}, {"frequency_cm-1": 506, "symmetry": "A′ (⊥ b)", "relative_intensity": 39, "raman_active": true, "kinetic_energy": "O 98%", "motion": "stretches W–O"}, {"frequency_cm-1": 510, "symmetry": "A′ (⊥ b)", "relative_intensity": 5, "raman_active": true, "kinetic_energy": "O 98%", "motion": "stretches W–O"}, {"frequency_cm-1": 516, "symmetry": "A″ (∥ b)", "relative_intensity": 0, "raman_active": true, "kinetic_energy": "O 97%", "motion": "stretches W–O and Zn–O"}, {"frequency_cm-1": 527, "symmetry": "A″ (∥ b)", "relative_intensity": 2, "raman_active": true, "kinetic_energy": "O 96%", "motion": "stretches W–O and Zn–O"}, {"frequency_cm-1": 532, "symmetry": "A′ (⊥ b)", "relative_intensity": 15, "raman_active": true, "kinetic_energy": "O 96%", "motion": "stretches W–O"}, {"frequency_cm-1": 536, "symmetry": "A″ (∥ b)", "relative_intensity": 3, "raman_active": true, "kinetic_energy": "O 99%", "motion": "stretches W–O"}, {"frequency_cm-1": 543, "symmetry": "A″ (∥ b)", "relative_intensity": 1, "raman_active": true, "kinetic_energy": "O 96%", "motion": "stretches W–O"}, {"frequency_cm-1": 558, "symmetry": "A′ (⊥ b)", "relative_intensity": 12, "raman_active": true, "kinetic_energy": "O 98%", "motion": "stretches W–O"}, {"frequency_cm-1": 575, "symmetry": "A′ (⊥ b)", "relative_intensity": 0, "raman_active": true, "kinetic_energy": "O 97%", "motion": "stretches W–O"}, {"frequency_cm-1": 579, "symmetry": "A′ (⊥ b)", "relative_intensity": 40, "raman_active": true, "kinetic_energy": "O 97%", "motion": "stretches W–O"}, {"frequency_cm-1": 581, "symmetry": "A″ (∥ b)", "relative_intensity": 8, "raman_active": true, "kinetic_energy": "O 95%", "motion": "stretches W–O"}, {"frequency_cm-1": 592, "symmetry": "A″ (∥ b)", "relative_intensity": 100, "raman_active": true, "kinetic_energy": "O 98%", "motion": "stretches W–O"}, {"frequency_cm-1": 614, "symmetry": "A′ (⊥ b)", "relative_intensity": 7, "raman_active": true, "kinetic_energy": "O 97%", "motion": "stretches W–O"}, {"frequency_cm-1": 623, "symmetry": "A″ (∥ b)", "relative_intensity": 38, "raman_active": true, "kinetic_energy": "O 96%", "motion": "stretches W–O"}, {"frequency_cm-1": 636, "symmetry": "A″ (∥ b)", "relative_intensity": 2, "raman_active": true, "kinetic_energy": "O 97%", "motion": "stretches W–O"}, {"frequency_cm-1": 653, "symmetry": "A′ (⊥ b)", "relative_intensity": 53, "raman_active": true, "kinetic_energy": "O 98%", "motion": "stretches W–O"}, {"frequency_cm-1": 680, "symmetry": "A″ (∥ b)", "relative_intensity": 0, "raman_active": true, "kinetic_energy": "O 97%", "motion": "stretches W–O"}, {"frequency_cm-1": 683, "symmetry": "A′ (⊥ b)", "relative_intensity": 11, "raman_active": true, "kinetic_energy": "O 98%", "motion": "stretches W–O"}, {"frequency_cm-1": 703, "symmetry": "A′ (⊥ b)", "relative_intensity": 21, "raman_active": true, "kinetic_energy": "O 98%", "motion": "stretches W–O"}, {"frequency_cm-1": 790, "symmetry": "A″ (∥ b)", "relative_intensity": 0, "raman_active": true, "kinetic_energy": "O 99%", "motion": "stretches W–O"}, {"frequency_cm-1": 809, "symmetry": "A″ (∥ b)", "relative_intensity": 0, "raman_active": true, "kinetic_energy": "O 99%", "motion": "stretches W–O"}, {"frequency_cm-1": 819, "symmetry": "A′ (⊥ b)", "relative_intensity": 3, "raman_active": true, "kinetic_energy": "O 99%", "motion": "stretches W–O"}, {"frequency_cm-1": 836, "symmetry": "A′ (⊥ b)", "relative_intensity": 2, "raman_active": true, "kinetic_energy": "O 99%", "motion": "stretches W–O"}, {"frequency_cm-1": 843, "symmetry": "A″ (∥ b)", "relative_intensity": 0, "raman_active": true, "kinetic_energy": "O 99%", "motion": "stretches W–O"}, {"frequency_cm-1": 871, "symmetry": "A″ (∥ b)", "relative_intensity": 0, "raman_active": true, "kinetic_energy": "O 99%", "motion": "stretches W–O"}, {"frequency_cm-1": 878, "symmetry": "A′ (⊥ b)", "relative_intensity": 2, "raman_active": true, "kinetic_energy": "O 99%", "motion": "stretches W–O"}]}, "ground_state": {"method": "r²SCAN+U", "program": "dft", "energy_above_hull_meV_per_atom": 105, "magnetic_order": "ferrimagnetic"}, "notes_on_the_results": {"notes": ["HSE06 gave no electronic permittivity. In HSE06 the crystal doesn't keep its magnetic order. So PBEsol stood in for HSE06, with a U of 6.2 eV on W. In our tests PBEsol+U's value was 8 to 34% above HSE06's in seven magnets, and 81% in one with a narrow gap, so it doesn't compare well with another crystal's in HSE06.", "The Born charges, as means over directions and each element's atoms, are 2.39 for Zn, 7.17 for W and −2.79 for O. A line's dipole needn't follow from the mean Born charges, since their principal values run from 5.71 to 9.11 for W and from −6.18 to −0.96 for O.", "In this method a strain lowers the structure's energy, so it is mechanically unstable, and these values are for it undistorted.", "The remaining notes are on the crystal's structure and ground state.", "The crystal's relaxation began in space group Pmn2_1 with 18 atoms in the primitive cell, and didn't keep that symmetry."]}, "run_times": {"this_property": ["r²SCAN+U finite-difference Γ-point phonons with their ground state (36 atoms, 60 k-points, spin-polarised): 3.2 h on 16 vCPUs (AMD EPYC).", "r²SCAN+U single point with Berry-phase polarisation, 109 runs (36 atoms, 5×5×5 k-mesh, spin-polarised): 7.0 to 25 min each on 16 vCPUs, summing to 19 h.", "HSE06 single point (36 atoms, 3×3×3 k-mesh, spin-polarised): 32 min on 16 vCPUs (AMD EPYC).", "PBEsol+U single point, 2 runs (36 atoms, 3×3×3 k-mesh, spin-polarised): 69 to 73 s each on 4 vCPUs (AMD EPYC).", "PBEsol+U single point (36 atoms, 100 k-points, spin-polarised): 46 s on 16 vCPUs (AMD EPYC).", "PBEsol+U search for the lowest filling of the orbitals (36 atoms, 9 k-points, spin-polarised, light settings): 3.8 min on 4 vCPUs (AMD EPYC).", "PBEsol+U single point with band energies, 3 runs (36 atoms, 100 k-points, spin-polarised): from 67 s (bands at 20 k-points) to 79 s (bands at 46 k-points) on 16 vCPUs (AMD EPYC), summing to 3.5 min.", "PBEsol+U DFPT permittivity and Born charges with their ground state (36 atoms, 60 k-points, 96-point k-mesh for the field's response in a reduced basis, spin-polarised): 13 min on 32 vCPUs (AMD EPYC).", "Together these used 364 vCPU-hours."]}}